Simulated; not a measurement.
{"step": "MoH* → Mo* + H*", "face": "Mo₃Si(110)", "about": "Part of a network of reactions for the thermal atomic layer deposition of Mo3Si on itself. The slab was cut from the crystal at rev-vdW-DF2's lattice (a = 4.891 Å), and is 6.7 Å thick, with its lowest 44% of atoms held and Si outermost. In rev-vdW-DF2 it had the lowest surface energy of 15 endings of 5 low-index faces that aren't polar, each in its smallest cell, at chemical potentials midway between those of the film's equilibria with its two neighbouring solids. In rev-vdW-DF2's tests of this slab with Cl, CO and an adatom, a finer k-mesh than the energies' moved an energy of adsorption by up to 0.008 eV (0.5%), a wider cell (where the site was the same) by 0.005 eV (0.3%), and more held layers by 0.05 eV (3.1%), where the percentages are of those energies' mean size.", "method": "Plane-wave PAW DFT in our DFT code. rev-vdW-DF2 made the structures and vibrations, from starts that learned potentials proposed, and r²SCAN+rVV10, optB88-vdW and RPBE are single points on those structures. optB88-vdW is close kin to rev-vdW-DF2, so their agreement shows little, and RPBE has no dispersion, so it binds large fragments too weakly. A star marks what is adsorbed. Each fragment is alone in its cell on a clean face, where a film that grows is crowded and rough. Energies are electronic, with no zero-point energy unless they say so. The slab is Mo48Si24, with its lowest 32 atoms held, in a cell of 1.35 nm² by 22.5 Å, with a dipole correction. Its k-mesh is 2×2 shifted for structures and 3×3 shifted for energies, which are extrapolated from a Gaussian smearing of 0.2 eV. Each energy had a search for lower electronic states. rev-vdW-DF2's also tested for a magnet, and the other methods have spin only where it found one. Wavenumbers are with the slab held still, so by the reduced mass the stretch of a bond to one of its atoms is too low, by up to about half where that atom is much the lighter. Reactants and products are each at their lowest found, and apart, from runs that aren't among those timed here. Atoms count as bonded within 1.22 times the sum of their covalent radii plus 0.1 Å, and hollows of different stacking aren't told apart.", "search": "The learned potential PET-MAD began 18 scans and 40 guesses with the bonds half made, and refined the lowest, which it also tried at 24 other places. Another learned potential climbed from 32 copies of the lowest tops. DFT tried 4 of the lowest paths, and a lower one may exist. Moves between sites and conformers are taken to be faster than the step. One calculator jumped between all these structures, which is the likely cause of any warning on its trajectory's energy.", "known_errors": ["Against 15 barriers of small molecules on Ru, Rh, Ir and NiAl, derived from measurements (three are those of functionals that match molecular beams, one of them RPBE), the mean absolute error was 0.41 eV (46% of the mean size) in rev-vdW-DF2, 0.50 (55%) in r²SCAN+rVV10, 0.35 (39%) in optB88-vdW and 0.16 (18%) in RPBE. On average rev-vdW-DF2 put the 7 from the gas 0.56 eV (77%) too low, the 5 splittings on the surface 0.29 eV (31%) too low and the 3 recombinations 0.28 eV (22%) too high. In rev-vdW-DF2, 29 differences between them of over 0.2 eV (0.87 on average) were 58% off, and 86% had the right sign. So rev-vdW-DF2 missed our pass mark (0.2 eV and 25%, with differences under 50% off and 85% right in sign). RPBE met it. Trends between faces are barely tested. No measured case had a halogen, a precursor or a large ligand, or was on Mo or a silicide.", "In all 26 whole reactions that were checked against tabulated enthalpies (of metal halides, carbonyls and RuO₄), all four methods put the way from the gaseous precursor to the film too far uphill, by a mean 1.6 to 1.9 eV a molecule (47% to 57% of the mean size). Their spread doesn't show this error, and how it's shared among the steps is unknown.", "A random 162 steps were searched again on PET-MAD alone, about three times as hard and from another seed. In rev-vdW-DF2 its top was over 0.1 eV lower (about 14% of a typical barrier) in 24, and that much higher in 11. Only 10 of the lower ones were converged saddles that lead to the products, and those were at most 0.5 eV lower.", "As a test of the program alone, VASP made r²SCAN+rVV10 single points on the same structures for 1099 steps of smaller fragments without spin. Its barriers differed from our DFT code's by a mean 0.004 eV (0.6% of their mean size), and by at most 0.03."], "outcome": "The top is a saddle that was converged on DFT's forces, with a negative curvature along its mode. DFT relaxations from its two sides gave the structures before and after it. Those could stop at 0.05 eV/Å, so either may be a shelf and no true minimum.", "top_above_the_reactants_eV": {"rev-vdW-DF2": 0.47, "r²SCAN+rVV10": 0.5, "optB88-vdW": 0.48, "RPBE": 0.46, "range": "0.04 eV, 8% of their mean size (0.03 eV without RPBE)"}, "reaction_energy_eV": {"rev-vdW-DF2": 0.31, "r²SCAN+rVV10": 0.33, "optB88-vdW": 0.37, "RPBE": 0.35, "range": "0.06 eV, 18% of their mean size (0.06 eV without RPBE)", "signs": "agree"}, "rates": {"about": "By transition-state theory, at kT/h over the highest in free energy of the top and the two sides, with no tunnelling, diffusion or count of equivalent paths. Where two fragments meet, a constant is per site, and is to be multiplied by both coverages. The adsorbate's atoms vibrate harmonically on a rigid slab, with imaginary modes and those under 50 cm⁻¹ raised to that, which understates the entropy of what is loosely bound.", "°C": [200, 300, 400], "forward": {"rev-vdW-DF2_zero_point_change_to_the_top_eV": -0.04, "rev-vdW-DF2_prefactor_over_the_top_at_300_°C_per_s": "1.2e+13", "log10_rate_constant_per_s": {"rev-vdW-DF2": [8.4, 9.3, 9.9], "r²SCAN+rVV10": [8.1, 9.1, 9.7], "optB88-vdW": [8.4, 9.3, 9.9], "RPBE": [8.5, 9.4, 10.0], "range": [0.4, 0.3, 0.3], "range_without_RPBE": [0.3, 0.2, 0.2]}}, "backward": {"rev-vdW-DF2_zero_point_change_to_the_top_eV": -0.04, "rev-vdW-DF2_prefactor_over_the_top_at_300_°C_per_s": "1.0e+13", "log10_rate_constant_per_s": {"rev-vdW-DF2": [11.6, 11.9, 12.1], "r²SCAN+rVV10": [11.6, 11.9, 12.1], "optB88-vdW": [12.2, 12.4, 12.6], "RPBE": [12.2, 12.4, 12.6], "range": [0.6, 0.5, 0.5], "range_without_RPBE": [0.6, 0.5, 0.5]}}}, "in_rev-vdW-DF2": {"apart": {"MoH*": "Mo to 3 Mo and 2 Si; H to 1 Mo", "Mo*": "Mo to 3 Mo and 3 Si", "H*": "H to 3 Mo"}, "along_the_path": {"before": {"eV_against_the_top_on_the_structures_mesh": -0.34, "parting_Mo1–H2_Å": 1.93, "bonded": "Mo to 3 Mo and 3 Si; H to 1 Si"}, "top": {"eV_against_the_top_on_the_structures_mesh": 0.0, "parting_Mo1–H2_Å": 3.6, "bonded": "Mo to 3 Mo and 3 Si; H to 1 Si"}, "after": {"eV_against_the_top_on_the_structures_mesh": -0.14, "parting_Mo1–H2_Å": 4.0, "bonded": "Mo to 3 Mo and 3 Si; H to 1 Mo and 1 Si"}}, "at_the_top": {"bonds_to_the_slab_Å": {"Mo1–Mo(s)": [2.39, 2.68, 2.79], "Mo1–Si(s)": [2.53, 2.64, 2.79], "H2–Si(s)": [1.53]}, "bader_charge_e": -0.44, "bader_charges_e": {"Mo1": 0.17, "H2": -0.61}, "work_function_eV": {"clean": 4.7, "with_it": 4.51}, "d_band_centre_of_the_bonded_atoms_when_clean_eV": -0.36, "largest_move_of_a_slab_atom_Å": 0.23, "wavenumbers_cm-1": "290i 110 158 202 483 1877", "structure_Å": "Mo1 0.00 0.00 0.79; H2 -2.11 2.85 1.42; Mo(s) 0.55 -1.15 -1.57; Mo(s) -1.49 0.27 -1.55; Mo(s) 0.99 1.65 -0.63; Si(s) 2.52 -0.37 0.13; Si(s) -1.40 2.33 0.16; Si(s) -1.51 -1.90 0.08"}}, "run_times": ["a search for a fragment's poses with the learned potential PET-MAD (74 atoms): 114 s on 16 vCPUs (Intel Xeon).", "a search for a step's saddles with the learned potential PET-MAD (74 atoms): 504 s on 16 vCPUs (Intel Xeon).", "rev-vdW-DF2 search for a saddle and its ends in our DFT code, with the learned potential PET-MAD choosing the steps, 2 runs (74 atoms): 1,119 to 1,254 s each on 16 vCPUs (Intel Xeon).", "rev-vdW-DF2 relaxation of a slab in our DFT code (72 atoms): 31 s on 16 vCPUs (AMD EPYC).", "rev-vdW-DF2 single point on a slab in our DFT code, with a search for lower electronic states, 3 runs (72 to 74 atoms): 19 to 1,119 s each on 16 vCPUs (AMD EPYC, Intel Xeon).", "r²SCAN+rVV10 single point on a slab in our DFT code, with a search for lower electronic states, 2 runs (72 to 74 atoms): 95 to 147 s each on 16 vCPUs (AMD EPYC).", "optB88-vdW single point on a slab in our DFT code, with a search for lower electronic states, 2 runs (72 to 74 atoms): 30 to 68 s each on 16 vCPUs (AMD EPYC, Intel Xeon).", "RPBE single point on a slab in our DFT code, with a search for lower electronic states, 2 runs (72 to 74 atoms): 39 to 83 s each on 16 vCPUs (AMD EPYC, Intel Xeon).", "searches for saddles and their ends with a learned potential, and not DFT (74 atoms): 17 s on one shared H100.", "rev-vdW-DF2 force constants of an adsorbate by finite differences in our DFT code (74 atoms): 204 s on 16 vCPUs (Intel Xeon)."]}